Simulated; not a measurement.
{"formula": "Sc2InN", "space_group": "R-3m", "property": "electric field gradients and quadrupole couplings", "method": {"name": "r²SCAN", "program": "dft", "known_error": "In our tests on 74 crystals, 83 quadrupole couplings of various elements lay typically 10% from the measured ones, and within 25% four times in five, though small ones can be far off."}, "notes": ["The gradients are for atoms at rest. Vzz is the tensor's principal value of largest size. A coupling is the size of eQVzz/h, for the isotope's tabulated quadrupole moment Q (Stone, IAEA, INDC(NDS)-0833, 2021).", "Spin–orbit coupling is left out, which can move the gradients at and beside In. In our tests it moved some heavy elements' by next to nothing, and Bi's in Bi₂Se₃ by over half."], "caution": "Some of these results are doubtful; see the notes after them.", "structure": {"cell": {"a": 3.268, "c": 22.213}, "sites": [["Sc", "6c", 0, 0, 0.2207], ["In", "3a", 0, 0, 0], ["N", "3b", 0, 0, 0.5]], "relaxed_in": "r²SCAN", "starting_structure": "a calculated one from the Alexandria database"}, "values": {"sites": {"Sc": {"Vzz_1e21_V_per_m2": 1.21, "asymmetry": 0.0, "isotope": "45Sc", "quadrupole_coupling_size_MHz": 6.41, "highest_NQR_line_MHz": 1.37}, "In": {"Vzz_1e21_V_per_m2": -28.8, "asymmetry": 0.0, "Vzz_axis": "along c", "isotope": "115In", "quadrupole_coupling_size_MHz": 538, "highest_NQR_line_MHz": 89.6}, "N": {"Vzz_1e21_V_per_m2": 0.22, "asymmetry": 0.0, "isotope": "14N", "quadrupole_coupling_size_MHz": 0.11, "highest_NQR_line_MHz": 0.083}}}, "ground_state": {"method": "r²SCAN", "program": "dft", "energy_above_hull_meV_per_atom": 44, "magnetic_order": "none"}, "notes_on_the_results": {"notes": ["By Löwdin's projections, In's p orbital along the axis of Vzz holds 1.16 electrons, and the two across it 0.64 each on average. These counts move charge from anions to cations, so they compare only between sites with like neighbours, and to about 0.03 electron. In our tests such counts followed large changes of a gradient, but not always those of about 10%.", "At Sc and N, a coarser mesh of k-points may change the gradient by up to a quarter, or by 0.04 × 10²¹ V/m² where it is small."]}, "run_times": {"this_property": ["r²SCAN single point with electric field gradients (4 atoms, 15,125 k-points): 11 s on 16 vCPUs (AMD EPYC).", "r²SCAN single point with electric field gradients (4 atoms, 6,250 k-points): 20 s on 4 vCPUs (AMD EPYC).", "r²SCAN single point (4 atoms, 3,200 k-points): 13 s on 4 vCPUs (AMD EPYC).", "Together these used 5.1 vCPU-minutes."]}}